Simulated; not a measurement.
{"formula": "Mg2AgZn", "space_group": "P4/mmm", "property": "optical response and colour of a metal", "method": {"name": "r²SCAN", "program": "dft", "known_error": "In our tests on 21 metals, its reflectance near 633 nm missed the measured one by 4 percentage points in the median, but by 19 to 28 in copper, TiN and AuAl₂, and in an earlier test by 38 in VN."}, "notes": ["The spectrum is that of independent particles, without local fields or spin–orbit coupling. The free electrons' damping isn't calculated, but taken as 0.1 eV. The transitions between bands are smeared by 0.1 eV, and their lifetimes, which would smooth peaks and dips, are left out.", "A reflectance is a flat surface's at normal incidence, and the colour is that of its mirror reflection in daylight. They and ε are means over polarisations. The film is free-standing and has that mean ε, and the sunlight is AM1.5G. The sphere is far smaller than the wavelength, and a value for a range is a mean over photon energy.", "r²SCAN puts the filled d bands of Ag too high, so any transitions from them begin too low, in a true metal by some tenths of an eV.", "The lowest plasmon is taken as the first energy at which ε₁ rises through zero with an ε₂ under 2, or under 5 if that zero is sharp. The strongest peak of energy loss can lie far higher. Over 8 eV ε₁ often grazes zero, so the plasmon can be many eV wide, and another zero could have counted. Its energy hasn't been tested against measurement."], "structure": {"cell": {"a": 4.645, "c": 3.279}, "sites": [["Mg", "2e", 0, 0.5, 0.5], ["Ag", "1a", 0, 0, 0], ["Zn", "1c", 0.5, 0.5, 0]], "relaxed_in": "r²SCAN", "starting_structure": "a calculated one from the Alexandria database"}, "values": {"unscreened_plasma_energy_of_free_electrons_eV": 8.11, "polarisation_of_plasmon_and_onset": "none, as they are those of the mean ε", "lowest_plasmon_eV": 10.28, "interband_onset_eV": null, "reflectance_percent": {"450 nm": 83, "550 nm": 85, "633 nm": 85, "650 nm": 85}, "permittivity_at_633_nm": {"ε1": -30, "ε2": 15}, "interband_ε2": {"0.5 eV": 37, "0.75 eV": 34, "1 eV": 34, "1.25 eV": 57, "1.5 eV": 36, "2 eV": 13, "3 eV": 4.3, "5 eV": 1.7}, "plasmonic_quality_−ε1/ε2_at_633_nm": 1.9, "colour_CIELAB": {"L*": 94, "a*": 1, "b*": 1, "C*": 2}, "sunlight_absorbed_by_an_opaque_piece_percent": 16, "daylight_through_a_10_nm_film_percent": 22, "width_of_hyperbolic_range_eV": 0.0, "absorption_of_a_small_sphere_in_water_um2_per_um3": {"400 to 700 nm": 8.4, "700 to 1350 nm": 1.9}, "mean_interband_ε2_from_800_to_2500_nm": 41}, "ground_state": {"method": "r²SCAN", "program": "dft", "energy_above_hull_meV_per_atom": 32, "magnetic_order": "none"}, "notes_on_the_results": {"notes": ["With the transitions between bands, the lowest plasmon lies at 10.28 eV, where the mean ε₁ rises through zero and ε₂, with the free electrons' part, is 0.93.", "Up to 8 eV, the mean ε₂ of the transitions between bands has a local peak of 57 at 1.2 eV. It is already over 1 at 0.3 eV, the lowest energy that is looked at, so no onset is given. A clear window, in which it stays under 1 just above the plasmon, is looked for only where the plasmon lies under 5 eV.", "At 633 nm, depending on the polarisation, it reflects 86% across c and 83% along c, a contrast of 3 points.", "The absorption of a small sphere of it in water has no strong, clear peak between 0.5 and 5 eV, but rises to 291 μm² per μm³ by 5 eV. The sphere's plasmon needs ε₁ near −3.5 and a small ε₂.", "The remaining notes are on the crystal's structure and ground state.", "The crystal's relaxation began in space group Cmmm with 4 atoms in the primitive cell, and ended within 0.03 Å of the higher symmetry of space group P4/mmm."]}, "run_times": {"this_property": ["r²SCAN single point with independent-particle optics (4 atoms, 800 k-points, 22 empty bands, k·p interpolation between the k-points): 9.2 min on 4 vCPUs (Intel Xeon)."]}}